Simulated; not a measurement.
{"material": "ZrRu on F-terminated diamond(111)", "family": "contacts to diamond", "design": {"semiconductor": "diamond", "face": "(111)", "contact": "ZrRu", "termination": "F"}, "name": "ZrRu on F-terminated diamond(111)", "semiconductor": "diamond", "semiconductor_face": "(111)", "contact": "ZrRu", "contact_structure": "relaxed from COD 1539013", "contact_space_group": "Pm-3m", "spin": "none, so any magnetic order is left out", "terminating_element": "F", "segregated_element": null, "method": "Periodic cells of alternating semiconductor and contact, each with two interfaces and its own orientation of the contact, which takes the strain. The learned potential PET-MAD chose each cell's endings and arrangement. Our DFT code then relaxed all but the semiconductor's middle in r²SCAN (PAW, 480 eV). A barrier joins r²SCAN's Fermi level to the bulk's HSE06 band edges through the electrostatic potential in that middle, with spin–orbit coupling in the valence edge. It and the interface energy are means of the cell's two interfaces. The interface energy is against the bulk semiconductor and the strained contact, whose strain energy is the learned potential's, at the chemical potentials given, which are in the middle of any range that is left free, and against the pure element for any added atoms. That with no reservoir has each cell at the potentials that favour it least, of those that the two crystals allow. A relaxation has settled once its forces are under 0.12 eV/Å and the next step promises under 0.03 eV, or once they are under 0.35 eV/Å and two steps have gained under 0.03 eV.", "check_against_measurements": {"summary": "This method failed its comparison with measurements on such contacts. Against published hole barriers of 38 contacts on bare or terminated diamond, it was 0.62 eV off (root mean square), and 0.31 eV too high on average. The difference between two contacts or terminations was 0.66 eV off, which ties with the 0.67 eV of predicting none. Compounds and interface energies are unchecked. That comparison came before terminated faces were made to keep their order, and a rerun of most of those cases was no better. The calculated gap is 5.30 eV, against a measured 5.47 (as quoted by Baumann and Nemanich, Journal of Applied Physics 83, 2072, 1998). So these values are this method's, and aren't known to be a real contact's.", "properties": {}}, "notes": ["the interface energy includes the added atoms' binding, against their own gas or crystal, so it can be negative", "every interface is clean and at 0 K; the search lets the outer 3 to 4 Å of each crystal mix, which for a reactive metal can take up most or all of the contact, as that may be only 11 Å thick", "the search is short and can miss the lowest arrangement, and the barriers have no image lowering or band bending", "the k-mesh is shifted to leave out the zone's centre, so states at a band's very edge aren't sampled; a negative barrier means that the Fermi level lies in the band, and its size is rough", "VASP supplied the band edges' small steps from the k-mesh to the true extrema, and the spin–orbit shift", "each face has one terminating atom for each of its outer atoms, and the search favoured arrangements that keep that layer on it under the contact"], "caution": "Some of these results are doubtful; see the notes after them.", "electron_barrier_eV": 0.92, "hole_barrier_eV": 4.37, "hse06_band_gap_eV": 5.3, "interface_energy_J_per_m2": -4.27, "interface_energy_with_no_reservoir_J_per_m2": -3.92, "values_are": "means over the cells", "cells_without_a_result": 0, "barrier_standard_error_eV": 0.7, "barrier_standard_error_is": "from these cells' scatter", "chemical_potentials_against_the_elements_eV": {"C": 0.0, "Zr": -0.73, "Ru": -0.73}, "cells": [{"contact_face": "(100)", "contact_strains_percent": [-1.7, -5.4], "area_angstrom2": 49.4, "formula": "C162F18Ru20Zr23", "electron_barrier_eV": 1.62, "hole_barrier_eV": 3.67, "interface_energy_J_per_m2": -4.76, "k_mesh": [6, 2, 1], "largest_force_eV_per_angstrom": 0.409, "relaxation_settled": false, "thickest_mixed_layer_angstrom": 0.0, "contact_atoms": 43, "contact_atoms_over_3.6_angstrom_from_the_semiconductors": 43, "structure_from_the_learned_potential": {"lattice_angstrom": [[0.0, 4.361, 0.0], [-11.33, -2.18, 0.0], [5.63, -0.009, 37.301]], "species": ["Ru", "Ru", "Ru", "Ru", "Ru", "Zr", "Zr", "Zr", "Zr", "F", "F", "F", "F", "F", "F", "F", "F", "F", "C", "C", "C", "C", "C", "C", "C", "C", "C", "C", "C", "C", "C", "C", "C", "C", "C", "C", "C", "C", "C", "C", "C", "C", "C", "C", "C", "C", "C", "C", "C", "C", "C", "C", "C", "C", "C", "C", "C", "C", "C", "C", "C", "C", "C", "C", "C", "C", "C", "C", "C", "C", "C", "C", "C", "C", "C", "C", "C", "C", "C", "C", "C", "C", "C", "C", "C", "C", "C", "C", "C", "C", "C", "C", "C", "C", "C", "C", "C", "C", "C", "C", "C", "C", "C", "C", "C", "C", "C", "C", "C", "C", "C", "C", "C", "C", "C", "C", "C", "C", "C", "C", "C", "C", "C", "C", "C", "C", "C", "C", "C", "C", "C", "C", "C", "C", "C", "C", "C", "C", "C", "C", "C", "C", "C", "C", "C", "C", "C", "C", "C", "C", "C", "C", "C", "C", "C", "C", "C", "C", "C", "C", "C", "C", "C", "C", "C", "C", "C", "C", "C", "C", "C", "C", "C", "C", "C", "C", "C", "C", "C", "C", "F", "F", "F", "F", "F", "F", "F", "F", "F", "Zr", "Zr", "Zr", "Zr", "Ru", "Ru", "Ru", "Ru", "Ru", "Zr", "Zr", "Zr", "Zr", "Zr", "Ru", "Ru", "Ru", "Ru", "Ru", "Zr", "Zr", "Zr", "Zr", "Zr", "Ru", "Ru", "Ru", "Ru", "Ru", "Zr", "Zr", "Zr", "Zr", "Zr"], "cartesian_positions_angstrom": [[-3.212, -0.365, -13.726], [-0.921, 1.813, -13.605], [-5.501, 1.825, -13.599], [-7.736, -0.362, -13.499], [-10.018, 1.823, -13.5], [-1.346, 3.973, -12.041], [-5.075, -0.334, -12.038], [-7.625, 1.813, -11.99], [-10.126, -0.356, -11.989], [-2.525, 2.903, -9.875], [-3.786, 0.732, -9.879], [-6.313, 0.727, -9.873], [-8.816, 0.721, -9.861], [-11.319, 0.726, -9.87], [-5.042, 2.886, -9.862], [-1.244, 0.749, -9.862], [-10.062, -1.48, -9.843], [-7.563, -1.424, -9.841], [-2.521, 2.909, -8.461], [-3.782, 0.725, -8.463], [-1.262, 0.725, -8.441], [-5.036, 2.907, -8.438], [-6.301, 0.724, -8.437], [-0.004, 2.908, -8.436], [-8.817, 0.724, -8.428], [-7.558, -1.455, -8.421], [-10.073, -1.455, -8.422], [-2.523, 1.453, -7.982], [-3.777, -0.725, -7.979], [-1.266, 3.633, -7.974], [-5.038, 1.451, -7.975], [-7.558, 1.452, -7.965], [-6.295, -0.73, -7.964], [-0.005, 1.454, -7.966], [-10.075, 1.449, -7.961], [-8.815, -0.728, -7.956], [-2.523, 1.45, -6.422], [-1.261, 3.631, -6.415], [-3.779, -0.731, -6.42], [-6.295, -0.73, -6.408], [-10.074, 1.45, -6.409], [-5.036, 1.449, -6.416], [-7.556, 1.45, -6.407], [-0.003, 1.452, -6.41], [-8.814, -0.729, -6.405], [-2.522, -0.003, -5.911], [-3.778, 2.178, -5.907], [-1.263, 2.177, -5.908], [-5.035, -0.004, -5.906], [-6.294, 2.176, -5.901], [-10.074, -0.003, -5.899], [-7.554, -0.003, -5.898], [-0.004, 4.359, -5.902], [-8.816, 2.177, -5.896], [-3.778, 2.178, -4.362], [-2.52, -0.003, -4.364], [-5.037, -0.003, -4.362], [-1.263, 2.179, -4.362], [-6.295, 2.179, -4.358], [-7.554, -0.001, -4.355], [-10.073, -0.0, -4.358], [-8.811, 2.179, -4.356], [-11.332, 2.179, -4.361], [-5.036, 2.904, -3.851], [-2.521, 2.903, -3.852], [-3.779, 0.724, -3.852], [-0.003, 2.906, -3.85], [-1.261, 0.725, -3.852], [-8.813, 0.727, -3.847], [-10.071, -1.454, -3.849], [-6.295, 0.726, -3.849], [-7.553, -1.455, -3.848], [-5.036, 2.907, -2.313], [-2.518, 2.907, -2.313], [-3.777, 0.727, -2.313], [0.0, 2.907, -2.313], [-1.259, 0.727, -2.313], [-8.812, 0.727, -2.313], [-10.071, -1.454, -2.313], [-6.294, 0.727, -2.313], [-7.553, -1.454, -2.313], [-3.777, -0.727, -1.799], [-1.259, 3.634, -1.799], [-2.518, 1.454, -1.799], [-10.071, 1.454, -1.799], [0.0, 1.454, -1.799], [-7.553, 1.454, -1.799], [-8.812, -0.727, -1.799], [-5.036, 1.454, -1.799], [-6.294, -0.727, -1.799], [-3.777, -0.727, -0.257], [-1.259, 3.634, -0.257], [-2.518, 1.454, -0.257], [-10.071, 1.454, -0.257], [0.0, 1.454, -0.257], [-7.553, 1.454, -0.257], [-8.812, -0.727, -0.257], [-5.036, 1.454, -0.257], [-6.294, -0.727, -0.257], [-2.518, 0.0, 0.257], [0.0, 4.361, 0.257], [-1.259, 2.18, 0.257], [-8.812, 2.18, 0.257], [-10.071, 0.0, 0.257], [-6.294, 2.18, 0.257], [-7.553, 0.0, 0.257], [-3.777, 2.18, 0.257], [-5.036, 0.0, 0.257], [-2.518, 0.0, 1.799], [0.0, 4.361, 1.799], [-1.259, 2.18, 1.799], [-8.812, 2.18, 1.799], [-10.071, 0.0, 1.799], [-6.294, 2.18, 1.799], [-7.553, 0.0, 1.799], [-3.777, 2.18, 1.799], [-5.036, 0.0, 1.799], [-1.259, 0.727, 2.313], [-10.071, -1.454, 2.313], [0.0, 2.907, 2.313], [-7.553, -1.454, 2.313], [-8.812, 0.727, 2.313], [-5.036, 2.907, 2.313], [-6.294, 0.727, 2.313], [-2.518, 2.907, 2.313], [-3.777, 0.727, 2.313], [-1.261, 0.727, 3.849], [-10.072, -1.453, 3.851], [0.001, 2.907, 3.852], [-7.554, -1.456, 3.852], [-8.813, 0.728, 3.852], [-5.038, 2.908, 3.848], [-6.297, 0.727, 3.85], [-2.519, 2.91, 3.85], [-3.778, 0.725, 3.848], [-3.779, 3.633, 4.358], [-11.331, -0.728, 4.363], [-7.554, 1.452, 4.363], [-10.071, 1.456, 4.363], [-2.52, 1.455, 4.357], [-1.257, 3.634, 4.359], [-6.296, -0.726, 4.362], [-5.037, 1.454, 4.357], [-8.812, -0.726, 4.363], [-3.778, 3.635, 5.901], [-2.518, 1.454, 5.899], [-11.328, -0.724, 5.908], [-1.26, 3.635, 5.903], [-10.07, 1.454, 5.909], [-5.04, 1.455, 5.9], [-7.556, 1.455, 5.907], [-6.299, -0.726, 5.907], [-8.815, -0.725, 5.912], [-2.519, 0.001, 6.411], [-3.779, 2.178, 6.407], [-5.037, 0.002, 6.41], [-1.26, 2.181, 6.411], [-6.298, 2.18, 6.416], [-0.0, 4.362, 6.414], [-8.813, 2.182, 6.421], [-10.07, 0.002, 6.423], [-7.557, 0.002, 6.417], [-2.517, 0.002, 7.965], [-3.777, 2.182, 7.96], [-1.26, 2.185, 7.967], [-5.035, 0.002, 7.967], [-6.297, 2.186, 7.972], [0.0, 4.362, 7.971], [-8.818, 2.183, 7.978], [-10.067, 0.002, 7.98], [-7.556, 0.004, 7.973], [-2.521, 2.909, 8.432], [-5.034, 2.911, 8.43], [-3.774, 0.728, 8.429], [-1.258, 0.733, 8.432], [0.001, 2.909, 8.44], [-6.293, 0.731, 8.435], [-10.076, -1.452, 8.454], [-7.557, -1.451, 8.446], [-8.811, 0.732, 8.464], [-2.529, 2.937, 9.861], [-5.034, 2.894, 9.857], [-3.759, 0.738, 9.859], [-1.262, 0.713, 9.863], [-0.01, 2.885, 9.869], [-6.26, 0.728, 9.865], [-7.545, -1.442, 9.869], [-8.827, 0.734, 9.876], [-10.068, -1.436, 9.876], [-1.99, 1.802, 11.996], [-4.49, -0.378, 11.997], [-7.041, 1.795, 12.052], [-10.774, 1.813, 12.055], [-4.384, 1.805, 13.507], [-2.102, -0.377, 13.506], [-6.615, -0.38, 13.614], [-11.2, -0.375, 13.617], [-8.907, 1.803, 13.741], [-4.37, -0.375, 15.304], [-2.114, 1.806, 15.304], [-8.907, -0.376, 15.277], [-6.633, 1.805, 15.335], [-11.18, 1.806, 15.337], [-4.372, 1.804, 16.977], [-2.115, -0.376, 16.978], [-8.908, 1.805, 17.006], [-6.635, -0.376, 16.987], [-11.182, -0.376, 16.989], [-4.371, -0.373, 18.657], [-2.112, 1.807, 18.657], [-8.906, -0.373, 18.659], [-6.639, 1.807, 18.657], [-11.174, 1.807, 18.658], [-4.373, 1.807, 20.343], [-2.116, -0.373, 20.343], [-8.909, 1.807, 20.314], [-6.636, -0.374, 20.331], [-11.182, -0.373, 20.332], [-4.372, -0.37, 22.01], [-2.114, 1.812, 22.01], [-8.909, -0.372, 22.041], [-6.636, 1.808, 21.98], [-11.182, 1.811, 21.981]]}, "structure_relaxed_in_r2scan": {"lattice_angstrom": [[0.0, 4.361, 0.0], [-11.33, -2.18, 0.0], [5.472, -0.052, 38.044]], "species": ["Ru", "Ru", "Ru", "Ru", "Ru", "Zr", "Zr", "Zr", "Zr", "F", "F", "F", "F", "F", "F", "F", "F", "F", "C", "C", "C", "C", "C", "C", "C", "C", "C", "C", "C", "C", "C", "C", "C", "C", "C", "C", "C", "C", "C", "C", "C", "C", "C", "C", "C", "C", "C", "C", "C", "C", "C", "C", "C", "C", "C", "C", "C", "C", "C", "C", "C", "C", "C", "C", "C", "C", "C", "C", "C", "C", "C", "C", "C", "C", "C", "C", "C", "C", "C", "C", "C", "C", "C", "C", "C", "C", "C", "C", "C", "C", "C", "C", "C", "C", "C", "C", "C", "C", "C", "C", "C", "C", "C", "C", "C", "C", "C", "C", "C", "C", "C", "C", "C", "C", "C", "C", "C", "C", "C", "C", "C", "C", "C", "C", "C", "C", "C", "C", "C", "C", "C", "C", "C", "C", "C", "C", "C", "C", "C", "C", "C", "C", "C", "C", "C", "C", "C", "C", "C", "C", "C", "C", "C", "C", "C", "C", "C", "C", "C", "C", "C", "C", "C", "C", "C", "C", "C", "C", "C", "C", "C", "C", "C", "C", "C", "C", "C", "C", "C", "C", "F", "F", "F", "F", "F", "F", "F", "F", "F", "Zr", "Zr", "Zr", "Zr", "Ru", "Ru", "Ru", "Ru", "Ru", "Zr", "Zr", "Zr", "Zr", "Zr", "Ru", "Ru", "Ru", "Ru", "Ru", "Zr", "Zr", "Zr", "Zr", "Zr", "Ru", "Ru", "Ru", "Ru", "Ru", "Zr", "Zr", "Zr", "Zr", "Zr"], "cartesian_positions_angstrom": [[-3.182, -0.368, -14.001], [-0.909, 1.814, -13.944], [-5.454, 1.811, -13.947], [-7.683, -0.375, -13.927], [-10.008, 1.821, -13.924], [-1.247, 4.002, -12.423], [-5.116, -0.378, -12.426], [-7.664, 1.764, -12.359], [-10.026, -0.317, -12.357], [-2.512, 2.914, -9.86], [-3.773, 0.722, -9.857], [-6.305, 0.722, -9.866], [-8.833, 0.72, -10.983], [-11.308, 0.736, -9.867], [-5.047, 2.903, -9.869], [-1.252, 0.729, -9.867], [-10.066, -1.452, -9.865], [-7.568, -1.463, -9.865], [-2.511, 2.91, -8.474], [-3.779, 0.727, -8.474], [-1.248, 0.725, -8.467], [-5.046, 2.906, -8.47], [-6.319, 0.729, -8.466], [0.03, 2.91, -8.467], [-8.81, 0.721, -8.435], [-7.57, -1.465, -8.463], [-10.05, -1.458, -8.463], [-2.514, 1.454, -7.984], [-3.779, -0.73, -7.987], [-1.244, 3.63, -7.987], [-5.045, 1.45, -7.985], [-7.588, 1.438, -7.98], [-6.307, -0.728, -7.987], [0.014, 1.454, -7.987], [-10.032, 1.442, -7.981], [-8.809, -0.702, -7.978], [-2.515, 1.454, -6.425], [-1.253, 3.635, -6.426], [-3.777, -0.726, -6.43], [-6.298, -0.73, -6.422], [-10.076, 1.458, -6.414], [-5.04, 1.454, -6.424], [-7.545, 1.457, -6.416], [0.006, 1.451, -6.424], [-8.811, -0.741, -6.414], [-2.515, -0.002, -5.915], [-3.778, 2.18, -5.914], [-1.254, 2.18, -5.916], [-5.037, -0.001, -5.917], [-6.296, 2.179, -5.902], [-10.067, 0.0, -5.912], [-7.556, 0.001, -5.912], [0.002, 4.361, -5.904], [-8.81, 2.176, -5.9], [-3.777, 2.18, -4.368], [-2.516, -0.0, -4.369], [-5.035, -0.0, -4.371], [-1.258, 2.181, -4.37], [-6.292, 2.181, -4.364], [-7.553, -0.003, -4.368], [-10.071, -0.003, -4.368], [-8.812, 2.176, -4.362], [-11.331, 2.183, -4.366], [-5.036, 2.907, -3.855], [-2.518, 2.906, -3.857], [-3.776, 0.726, -3.857], [0.0, 2.908, -3.855], [-1.258, 0.727, -3.854], [-8.812, 0.725, -3.852], [-10.07, -1.456, -3.853], [-6.294, 0.726, -3.855], [-7.553, -1.456, -3.854], [-5.036, 2.907, -2.313], [-2.518, 2.907, -2.313], [-3.777, 0.727, -2.313], [0.0, 2.907, -2.313], [-1.259, 0.727, -2.313], [-8.812, 0.727, -2.313], [-10.071, -1.454, -2.313], [-6.294, 0.727, -2.313], [-7.553, -1.454, -2.313], [-3.777, -0.727, -1.799], [-1.259, 3.634, -1.799], [-2.518, 1.454, -1.799], [-10.071, 1.454, -1.799], [0.0, 1.454, -1.799], [-7.553, 1.454, -1.799], [-8.812, -0.727, -1.799], [-5.036, 1.454, -1.799], [-6.294, -0.727, -1.799], [-3.777, -0.727, -0.257], [-1.259, 3.634, -0.257], [-2.518, 1.454, -0.257], [-10.071, 1.454, -0.257], [0.0, 1.454, -0.257], [-7.553, 1.454, -0.257], [-8.812, -0.727, -0.257], [-5.036, 1.454, -0.257], [-6.294, -0.727, -0.257], [-2.518, 0.0, 0.257], [0.0, 4.361, 0.257], [-1.259, 2.18, 0.257], [-8.812, 2.18, 0.257], [-10.071, 0.0, 0.257], [-6.294, 2.18, 0.257], [-7.553, 0.0, 0.257], [-3.777, 2.18, 0.257], [-5.036, 0.0, 0.257], [-2.518, 0.0, 1.799], [0.0, 4.361, 1.799], [-1.259, 2.18, 1.799], [-8.812, 2.18, 1.799], [-10.071, 0.0, 1.799], [-6.294, 2.18, 1.799], [-7.553, 0.0, 1.799], [-3.777, 2.18, 1.799], [-5.036, 0.0, 1.799], [-1.259, 0.727, 2.313], [-10.071, -1.454, 2.313], [0.0, 2.907, 2.313], [-7.553, -1.454, 2.313], [-8.812, 0.727, 2.313], [-5.036, 2.907, 2.313], [-6.294, 0.727, 2.313], [-2.518, 2.907, 2.313], [-3.777, 0.727, 2.313], [-1.258, 0.727, 3.852], [-10.07, -1.456, 3.86], [-0.002, 2.907, 3.85], [-7.557, -1.451, 3.853], [-8.819, 0.725, 3.862], [-5.038, 2.911, 3.856], [-6.298, 0.726, 3.852], [-2.521, 2.909, 3.852], [-3.78, 0.725, 3.855], [-3.778, 3.636, 4.36], [-11.33, -0.725, 4.366], [-7.556, 1.455, 4.373], [-10.078, 1.452, 4.37], [-2.519, 1.456, 4.368], [-1.257, 3.629, 4.359], [-6.302, -0.731, 4.364], [-5.039, 1.456, 4.369], [-8.814, -0.73, 4.371], [-3.782, 3.638, 5.898], [-2.529, 1.447, 5.912], [-11.33, -0.729, 5.909], [-1.265, 3.632, 5.897], [-10.077, 1.448, 5.913], [-5.039, 1.449, 5.914], [-7.558, 1.453, 5.92], [-6.299, -0.727, 5.904], [-8.814, -0.736, 5.914], [-2.514, -0.009, 6.416], [-3.783, 2.191, 6.419], [-5.048, -0.009, 6.421], [-1.265, 2.177, 6.421], [-6.298, 2.179, 6.431], [-0.007, 4.357, 6.418], [-8.82, 2.173, 6.429], [-10.071, -0.007, 6.427], [-7.558, -0.003, 6.429], [-2.564, 0.014, 7.978], [-3.778, 2.148, 7.983], [-1.28, 2.178, 7.981], [-4.999, 0.013, 7.983], [-6.28, 2.179, 7.994], [-0.016, 4.356, 7.974], [-8.816, 2.173, 7.986], [-10.072, -0.006, 7.984], [-7.544, -0.002, 7.989], [-2.541, 2.915, 8.462], [-5.016, 2.914, 8.466], [-3.785, 0.727, 8.438], [-1.288, 0.72, 8.459], [-0.014, 2.899, 8.453], [-6.269, 0.72, 8.464], [-10.084, -1.463, 8.474], [-7.546, -1.46, 8.466], [-8.808, 0.719, 8.476], [-2.523, 2.91, 9.864], [-5.024, 2.909, 9.874], [-3.546, 0.712, 11.015], [-1.264, 0.718, 9.859], [-0.009, 2.888, 9.86], [-6.278, 0.736, 9.876], [-7.568, -1.444, 9.874], [-8.824, 0.708, 9.859], [-10.092, -1.468, 9.872], [-2.258, 1.697, 12.329], [-4.62, -0.392, 12.369], [-7.145, 1.761, 12.398], [-11.017, 1.754, 12.393], [-4.574, 1.763, 13.942], [-2.245, -0.434, 13.896], [-6.806, -0.423, 13.936], [-11.347, -0.427, 13.913], [-9.072, 1.759, 13.972], [-4.536, -0.422, 15.674], [-2.252, 1.755, 15.655], [-9.066, -0.423, 15.625], [-6.81, 1.76, 15.682], [-11.316, 1.756, 15.667], [-4.518, 1.758, 17.326], [-2.255, -0.423, 17.318], [-9.055, 1.759, 17.341], [-6.796, -0.42, 17.337], [-11.313, -0.423, 17.33], [-4.512, -0.42, 19.017], [-2.251, 1.759, 19.011], [-9.048, -0.421, 19.01], [-6.779, 1.76, 19.015], [-11.315, 1.76, 19.008], [-4.508, 1.761, 20.708], [-2.246, -0.42, 20.705], [-9.043, 1.761, 20.681], [-6.783, -0.419, 20.692], [-11.302, -0.421, 20.688], [-4.516, -0.418, 22.368], [-2.232, 1.76, 22.365], [-9.039, -0.419, 22.392], [-6.784, 1.763, 22.349], [-11.294, 1.759, 22.345]]}}, {"contact_face": "(111)", "contact_strains_percent": [-5.4, -5.4], "area_angstrom2": 32.9, "formula": "C108F12Ru12Zr14", "electron_barrier_eV": 0.22, "hole_barrier_eV": 5.08, "interface_energy_J_per_m2": -3.78, "k_mesh": [6, 4, 1], "largest_force_eV_per_angstrom": 0.248, "relaxation_settled": true, "thickest_mixed_layer_angstrom": 0.0, "contact_atoms": 26, "contact_atoms_over_3.6_angstrom_from_the_semiconductors": 26, "structure_from_the_learned_potential": {"lattice_angstrom": [[0.0, 4.361, 0.0], [-7.553, 0.0, 0.0], [3.697, 2.063, 36.245]], "species": ["Ru", "Ru", "Zr", "Zr", "Ru", "Ru", "Zr", "Zr", "F", "F", "F", "F", "F", "F", "C", "C", "C", "C", "C", "C", "C", "C", "C", "C", "C", "C", "C", "C", "C", "C", "C", "C", "C", "C", "C", "C", "C", "C", "C", "C", "C", "C", "C", "C", "C", "C", "C", "C", "C", "C", "C", "C", "C", "C", "C", "C", "C", "C", "C", "C", "C", "C", "C", "C", "C", "C", "C", "C", "C", "C", "C", "C", "C", "C", "C", "C", "C", "C", "C", "C", "C", "C", "C", "C", "C", "C", "C", "C", "C", "C", "C", "C", "C", "C", "C", "C", "C", "C", "C", "C", "C", "C", "C", "C", "C", "C", "C", "C", "C", "C", "C", "C", "C", "C", "C", "C", "C", "C", "C", "C", "C", "C", "F", "F", "F", "F", "F", "F", "Zr", "Zr", "Ru", "Ru", "Zr", "Zr", "Ru", "Ru", "Zr", "Zr", "Ru", "Ru", "Zr", "Zr", "Ru", "Ru", "Zr", "Zr"], "cartesian_positions_angstrom": [[-4.974, 1.502, -15.063], [-1.197, 3.682, -15.062], [-6.232, 3.681, -13.987], [-2.455, 1.501, -13.987], [0.067, 1.502, -13.178], [-3.71, 3.682, -13.177], [-4.982, 1.496, -11.978], [-1.204, 3.676, -11.976], [-3.764, 0.723, -9.862], [-5.033, 2.906, -9.86], [0.013, 2.898, -9.847], [-6.289, 0.715, -9.855], [-1.257, 0.717, -9.855], [-2.504, 2.899, -9.854], [-3.779, 0.725, -8.448], [0.001, 2.902, -8.439], [-5.038, 2.901, -8.442], [-6.285, 0.723, -8.445], [-1.257, 0.718, -8.445], [-2.51, 2.905, -8.446], [-3.774, 3.628, -7.972], [0.005, 1.444, -7.97], [-5.032, 1.45, -7.965], [-6.295, 3.634, -7.967], [-2.514, 1.448, -7.968], [-1.255, 3.629, -7.961], [-3.776, 3.63, -6.416], [-5.033, 1.454, -6.414], [-0.0, 1.447, -6.411], [-6.292, 3.633, -6.414], [-2.518, 1.447, -6.414], [-1.256, 3.628, -6.41], [-1.259, 2.175, -5.902], [-3.774, 2.178, -5.9], [0.002, -0.005, -5.899], [-2.516, -0.004, -5.898], [-6.292, 2.177, -5.904], [-5.031, 0.0, -5.904], [-1.258, 2.175, -4.36], [0.002, 0.001, -4.357], [-2.518, 4.359, -4.357], [-3.774, 2.178, -4.356], [-6.294, 2.178, -4.362], [-5.035, 4.36, -4.363], [-3.776, 0.726, -3.848], [-5.035, 2.907, -3.848], [-1.259, 0.722, -3.842], [-2.512, 2.904, -3.849], [-6.29, 0.726, -3.848], [-7.553, 2.906, -3.848], [-3.777, 0.727, -2.313], [-5.036, 2.907, -2.313], [-1.259, 0.727, -2.313], [-2.518, 2.907, -2.313], [-6.294, 0.727, -2.313], [-7.553, 2.907, -2.313], [-2.518, 1.454, -1.799], [-3.777, 3.634, -1.799], [0.0, 1.454, -1.799], [-1.259, 3.634, -1.799], [-5.036, 1.454, -1.799], [-6.294, 3.634, -1.799], [-2.518, 1.454, -0.257], [-3.777, 3.634, -0.257], [0.0, 1.454, -0.257], [-1.259, 3.634, -0.257], [-5.036, 1.454, -0.257], [-6.294, 3.634, -0.257], [-1.259, 2.18, 0.257], [-2.518, 4.361, 0.257], [-6.294, 2.18, 0.257], [0.0, 4.361, 0.257], [-3.777, 2.18, 0.257], [-5.036, 4.361, 0.257], [-1.259, 2.18, 1.799], [-2.518, 4.361, 1.799], [-6.294, 2.18, 1.799], [0.0, 4.361, 1.799], [-3.777, 2.18, 1.799], [-5.036, 4.361, 1.799], [0.0, 2.907, 2.313], [-1.259, 0.727, 2.313], [-5.036, 2.907, 2.313], [-6.294, 0.727, 2.313], [-2.518, 2.907, 2.313], [-3.777, 0.727, 2.313], [0.001, 2.908, 3.847], [-1.261, 0.727, 3.849], [-5.034, 2.906, 3.85], [-6.298, 0.723, 3.851], [-2.516, 2.908, 3.846], [-3.78, 0.726, 3.849], [-5.036, 1.455, 4.36], [-6.294, 3.631, 4.361], [-3.779, 3.633, 4.36], [-2.52, 1.455, 4.358], [0.0, 1.453, 4.361], [-1.258, 3.634, 4.362], [-5.042, 1.45, 5.903], [-3.78, 3.63, 5.902], [-6.297, 3.629, 5.905], [-2.52, 1.452, 5.898], [-0.003, 1.45, 5.903], [-1.258, 3.634, 5.902], [-3.779, 2.175, 6.411], [-5.038, 4.357, 6.411], [-6.298, 2.176, 6.416], [-2.52, 4.358, 6.408], [-0.001, 4.359, 6.416], [-1.26, 2.179, 6.409], [-3.783, 2.174, 7.964], [-5.038, 4.356, 7.963], [-1.265, 2.172, 7.962], [-6.298, 2.175, 7.968], [-2.52, 4.355, 7.961], [0.001, 4.351, 7.969], [-5.036, 2.901, 8.437], [-3.782, 0.722, 8.441], [-2.518, 2.905, 8.44], [-1.26, 0.714, 8.44], [-0.007, 2.9, 8.444], [-6.292, 0.721, 8.443], [-5.036, 2.9, 9.848], [-1.258, 0.723, 9.848], [-3.769, 0.705, 9.854], [-7.555, 2.901, 9.857], [-2.527, 2.89, 9.854], [-6.298, 0.717, 9.859], [-1.28, 3.57, 11.989], [-5.055, 1.389, 11.989], [-6.312, 3.559, 13.188], [-2.535, 1.379, 13.188], [-3.794, 3.563, 14.003], [-0.017, 1.383, 14.002], [-5.055, 1.381, 15.079], [-1.278, 3.562, 15.079], [-2.534, 1.383, 16.067], [-6.311, 3.563, 16.067], [-3.795, 3.562, 17.118], [-0.018, 1.382, 17.117], [-1.275, 3.564, 18.131], [-5.052, 1.383, 18.131], [-2.536, 1.383, 19.147], [-6.312, 3.563, 19.147], [-0.015, 1.384, 20.193], [-3.792, 3.565, 20.193]]}, "structure_relaxed_in_r2scan": {"lattice_angstrom": [[0.0, 4.361, 0.0], [-7.553, 0.0, 0.0], [3.706, 2.117, 37.528]], "species": ["Ru", "Ru", "Zr", "Zr", "Ru", "Ru", "Zr", "Zr", "F", "F", "F", "F", "F", "F", "C", "C", "C", "C", "C", "C", "C", "C", "C", "C", "C", "C", "C", "C", "C", "C", "C", "C", "C", "C", "C", "C", "C", "C", "C", "C", "C", "C", "C", "C", "C", "C", "C", "C", "C", "C", "C", "C", "C", "C", "C", "C", "C", "C", "C", "C", "C", "C", "C", "C", "C", "C", "C", "C", "C", "C", "C", "C", "C", "C", "C", "C", "C", "C", "C", "C", "C", "C", "C", "C", "C", "C", "C", "C", "C", "C", "C", "C", "C", "C", "C", "C", "C", "C", "C", "C", "C", "C", "C", "C", "C", "C", "C", "C", "C", "C", "C", "C", "C", "C", "C", "C", "C", "C", "C", "C", "C", "C", "F", "F", "F", "F", "F", "F", "Zr", "Zr", "Ru", "Ru", "Zr", "Zr", "Ru", "Ru", "Zr", "Zr", "Ru", "Ru", "Zr", "Zr", "Ru", "Ru", "Zr", "Zr"], "cartesian_positions_angstrom": [[-4.976, 1.457, -15.841], [-1.199, 3.638, -15.84], [-6.235, 3.638, -14.762], [-2.458, 1.457, -14.761], [0.067, 1.458, -13.924], [-3.709, 3.638, -13.925], [-4.982, 1.459, -12.855], [-1.205, 3.638, -12.853], [-3.774, 0.728, -9.845], [-5.032, 2.894, -9.847], [0.008, 2.9, -9.842], [-6.303, 0.73, -9.847], [-1.262, 0.723, -9.837], [-2.524, 2.904, -9.839], [-3.776, 0.726, -8.472], [0.001, 2.903, -8.471], [-5.035, 2.903, -8.474], [-6.294, 0.727, -8.474], [-1.262, 0.722, -8.467], [-2.517, 2.904, -8.469], [-3.777, 3.632, -7.976], [-0.002, 1.45, -7.976], [-5.036, 1.45, -7.977], [-6.293, 3.632, -7.978], [-2.519, 1.451, -7.972], [-1.257, 3.631, -7.974], [-3.774, 3.633, -6.427], [-5.033, 1.455, -6.429], [0.004, 1.449, -6.426], [-6.294, 3.632, -6.428], [-2.52, 1.453, -6.422], [-1.258, 3.627, -6.425], [-1.256, 2.174, -5.912], [-3.779, 2.181, -5.907], [0.0, -0.003, -5.91], [-2.515, -0.002, -5.91], [-6.292, 2.179, -5.912], [-5.035, 0.001, -5.915], [-1.257, 2.178, -4.37], [0.0, -0.002, -4.368], [-2.516, 4.359, -4.368], [-3.777, 2.179, -4.368], [-6.294, 2.179, -4.371], [-5.036, 4.36, -4.373], [-3.777, 0.725, -3.858], [-5.036, 2.908, -3.858], [-1.258, 0.725, -3.854], [-2.518, 2.905, -3.855], [-6.293, 0.726, -3.857], [-7.551, 2.906, -3.854], [-3.777, 0.727, -2.313], [-5.036, 2.907, -2.313], [-1.259, 0.727, -2.313], [-2.518, 2.907, -2.313], [-6.294, 0.727, -2.313], [-7.553, 2.907, -2.313], [-2.518, 1.454, -1.799], [-3.777, 3.634, -1.799], [0.0, 1.454, -1.799], [-1.259, 3.634, -1.799], [-5.036, 1.454, -1.799], [-6.294, 3.634, -1.799], [-2.518, 1.454, -0.257], [-3.777, 3.634, -0.257], [0.0, 1.454, -0.257], [-1.259, 3.634, -0.257], [-5.036, 1.454, -0.257], [-6.294, 3.634, -0.257], [-1.259, 2.18, 0.257], [-2.518, 4.361, 0.257], [-6.294, 2.18, 0.257], [0.0, 4.361, 0.257], [-3.777, 2.18, 0.257], [-5.036, 4.361, 0.257], [-1.259, 2.18, 1.799], [-2.518, 4.361, 1.799], [-6.294, 2.18, 1.799], [0.0, 4.361, 1.799], [-3.777, 2.18, 1.799], [-5.036, 4.361, 1.799], [0.0, 2.907, 2.313], [-1.259, 0.727, 2.313], [-5.036, 2.907, 2.313], [-6.294, 0.727, 2.313], [-2.518, 2.907, 2.313], [-3.777, 0.727, 2.313], [0.001, 2.909, 3.857], [-1.259, 0.73, 3.856], [-5.035, 2.906, 3.858], [-6.29, 0.727, 3.857], [-2.517, 2.91, 3.857], [-3.78, 0.728, 3.857], [-5.036, 1.455, 4.374], [-6.293, 3.635, 4.371], [-3.777, 3.636, 4.37], [-2.52, 1.456, 4.368], [0.002, 1.455, 4.368], [-1.258, 3.638, 4.372], [-5.035, 1.456, 5.912], [-3.778, 3.637, 5.912], [-6.291, 3.636, 5.911], [-2.519, 1.456, 5.91], [0.001, 1.456, 5.911], [-1.257, 3.637, 5.915], [-3.777, 2.183, 6.424], [-5.036, 4.366, 6.428], [-6.293, 2.183, 6.425], [-2.518, 4.365, 6.425], [0.004, 4.364, 6.425], [-1.26, 2.182, 6.424], [-3.777, 2.187, 7.974], [-5.036, 4.367, 7.978], [-1.257, 2.189, 7.976], [-6.293, 2.186, 7.976], [-2.518, 4.366, 7.978], [0.001, 4.367, 7.977], [-5.035, 2.914, 8.472], [-3.778, 0.734, 8.471], [-2.519, 2.912, 8.468], [-1.258, 0.735, 8.467], [0.002, 2.912, 8.471], [-6.294, 0.734, 8.473], [-5.043, 2.918, 9.847], [-1.254, 0.745, 9.841], [-3.773, 0.724, 9.847], [-7.55, 2.915, 9.846], [-2.523, 2.919, 9.843], [-6.29, 0.727, 9.85], [-1.266, 3.571, 12.647], [-5.044, 1.39, 12.648], [-6.314, 3.57, 13.73], [-2.537, 1.39, 13.73], [-3.789, 3.572, 14.566], [-0.013, 1.391, 14.568], [-5.048, 1.392, 15.646], [-1.271, 3.572, 15.646], [-2.531, 1.392, 16.625], [-6.307, 3.573, 16.625], [-3.788, 3.573, 17.668], [-0.012, 1.393, 17.668], [-1.27, 3.574, 18.666], [-5.047, 1.393, 18.666], [-2.529, 1.394, 19.665], [-6.306, 3.574, 19.665], [-0.009, 1.394, 20.707], [-3.786, 3.575, 20.707]]}}], "notes_on_the_results": {"notes": ["in cell 1 some or most of the terminating atoms have left the carbon, so the face is no longer as it's named", "the relaxation of cell 1 stopped before it had settled, so those values aren't a fully relaxed interface's", "at electron barriers under 0.36 eV the Fermi level is inside r²SCAN's own conduction band, whose electrons may hold the barrier up", "the search could add or remove atoms at the chemical potentials given, as if from a reservoir, and the interface energy includes what that gained; had the two crystals been their only source, with pure elements left over, the same cells would give −3.92 J/m², or less if those elements reacted in turn"]}, "run_times": ["structure search with the learned potential PET-MAD, 4 runs (146 to 240 atoms): 985 to 2,301 s each on 16 vCPUs (AMD EPYC, Intel Xeon).", "r²SCAN relaxation in our DFT code, 2 runs (146 to 223 atoms): 379 to 930 s each on 16 vCPUs (AMD EPYC).", "r²SCAN single point in our DFT code, 2 runs (146 to 223 atoms): 400 to 709 s each on 16 vCPUs (AMD EPYC, Intel Xeon)."]}